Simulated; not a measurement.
{"formula": "KAcPo2", "space_group": "R-3m", "property": "orbital make-up of the electronic states", "method": {"name": "r²SCAN+rVV10, with Löwdin's projections of the states", "program": "our DFT code", "known_error": "In our tests on 61 crystals, our DFT code and VASP agreed within 0.05 eV on a centre and 1 point on a share nine times in ten, but another choice of orbitals often changes a share by 10 to 60% of itself, and typically moves a centre by 0.1 eV, or by 0.3 for an early metal's d and 0.7 for a metal's p."}, "notes": ["Our DFT code projects the states on free atoms' orbitals, made orthogonal by Löwdin's method, and our own script averages over energy, so counts and shares are approximate.", "A shell's centre is the mean energy of the middle 80% of its filled states, over all its element's atoms, and its marks are the means around their 10% and 90% points. Its count includes its share of the bonds, so a formally empty shell has one too.", "Energies are from the valence-band top, and states are counted down to −12 eV, or −17 for K 3p, Ac 6d and Po 6p. A shell may have gaps between its marks, so its centre is a mean and needn't be a level. Weight in a distant band can pull a mark far out, and the centre too.", "The shares of the highest filled and the lowest empty state are means over any states that are degenerate with them. Those within 0.3 eV can differ, since a flatter band nearby can outweigh that state.", "The rest of the states lies in shells that aren't named, such as most elements' outer s, or in no orbital, as between the atoms. Most metals' empty p shells aren't projected on, so their neighbours' counts and shares take in part of that weight.", "The d shell of Ac is wide enough to take in part of the neighbours' states, so its weight in the filled states can be too high.", "The f shell of Ac is empty in the free atom, so its count is mixed in from other states, and its weight in the filled states depends much on the projection.", "These states are calculated without spin–orbit coupling, which would split Po 6p.", "The remaining notes are on the crystal's structure and ground state.", "Nearly all the compounds of Po from which the hull is built are copies of like elements' compounds, so a missing competing phase is likelier than usual.", "Without spin–orbit coupling, the gap in r²SCAN+rVV10 of a compound of Pb, Bi or Po can be far wider than the real one, as it is in PbTe and Bi₂Te₃.", "With spin–orbit coupling a gap in r²SCAN+rVV10 is usually too narrow, so it needn't be nearer the real one than the gap without."], "values": {"filled_shells": {"K 3p": {"electrons_per_atom": 6.0, "centre_eV": -13.62, "lower_mark_eV": -13.7, "upper_mark_eV": -13.6}, "Ac 6d": {"electrons_per_atom": 1.8, "centre_eV": -2.04, "lower_mark_eV": -9.8, "upper_mark_eV": -0.8}, "Ac 5f": {"electrons_per_atom": 0.4, "centre_eV": -1.68, "lower_mark_eV": -9.9, "upper_mark_eV": -0.3}, "Po 6p": {"electrons_per_atom": 4.7, "centre_eV": -1.14, "lower_mark_eV": -2.1, "upper_mark_eV": -0.4}}, "shares_within_0.3_eV_of_the_valence_band_top_percent": {"Po 6p": 87, "Ac 5f": 8, "Ac 6d": 3, "the rest": 2}, "shares_within_0.3_eV_of_the_conduction_band_bottom_percent": {"Ac 6d": 78, "Po 6p": 7, "Ac 5f": 2, "the rest": 12}, "shares_of_the_highest_filled_state_percent": {"Po 6p": 88, "Ac 5f": 11, "the rest": 1}, "shares_of_the_lowest_empty_state_percent": {"Ac 6d": 81, "Po 6p": 6, "the rest": 13}}, "structure": {"cell": {"a": 4.904, "c": 24.85}, "sites": [["K", "3a", 0, 0, 0], ["Ac", "3b", 0, 0, 0.5], ["Po", "6c", 0, 0, 0.2436]], "relaxed_in": "r²SCAN+rVV10", "starting_structure": "a guess, made by putting other elements into another crystal's structure, with its cell estimated from like compounds, by learned potentials and a fit to DFT's volumes"}, "ground_state": {"method": "r²SCAN+rVV10", "program": "our DFT code", "energy_above_hull_meV_per_atom": 0, "magnetic_order": "none"}, "notes_on_the_results": {"notes": ["The highest energy at which K 3p holds most of the states is −13.57 eV, and the next band begins 1.65 eV above that."]}, "run_times": {"this_property": ["Our DFT code, r²SCAN+rVV10 single point with density of states (4 atoms, 6×6×6 k-mesh, 13×13×13 k-mesh for the density of states): 17 s on 16 vCPUs (Intel Xeon)."]}}